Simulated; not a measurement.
{"formula": "Sc2MgAu", "space_group": "P4/mmm", "property": "relaxed structure and formation energy", "method": {"name": "r²SCAN", "program": "our DFT code", "known_error": "On alloys and other crystals with few anions or none in our tests, it missed measured formation enthalpies by 0.05 eV per atom and volumes by 1.5% on average. Its competing phases and elements may have used any of our builds. Put on one zero, their energies agreed within 0.13 meV per atom in nine of ten, but about one magnetic run in fifty ended in another state."}, "notes": ["A learned potential took the relaxation's first steps, and DFT finished it. No distortion of lower symmetry was looked for, except any that an order of spins or orbitals brings, so the crystal may be unstable against one.", "The values with spin–orbit coupling rest on a further run, with no atom moved. All the others leave it out. In our tests on six compounds, our DFT code and VASP differed by 0.01 eV per atom on average in the coupling's effect on the formation energy.", "The hull is built from a list of measured and predicted phases of these elements, in the same method. Most of those were relaxed by a learned potential and then loosely by DFT, which in a few left the potential's cell as it was.", "In our tests the cohesive energies of 22 transition metals missed by 0.4 eV per atom on average, and a compound carries its elements' errors in proportion.", "The states at the Fermi level are averaged over about 0.1 eV.", "The formation energy is relative to hcp Sc (ferromagnetic in r²SCAN, unlike the real metal; the moments lower that metal by about 40 meV per Sc atom), hcp Mg and fcc Au."], "values": {"formation_energy_eV_per_atom": -0.47, "energy_above_hull_meV_per_atom": 66, "cohesive_energy_eV_per_atom": 3.77, "band_gap_eV": 0.0, "states_at_fermi_level_per_eV_per_atom": 0.28, "unenhanced_sommerfeld_coefficient_mJ_per_K2_per_mol_of_atoms": 0.65, "density_g_per_cm3": 6.35, "volume_Å3_per_atom": 20.34, "magnetic_order": "none", "formation_energy_with_spin_orbit_eV_per_atom": -0.492, "band_gap_with_spin_orbit_eV": 0.0, "states_at_fermi_level_with_spin_orbit_per_eV_per_atom": 0.29, "dimensions_of_bonding": 3, "is_polar": false, "nearest_neighbours_Å": {"Sc–Au": 2.98, "Sc–Mg": 2.98}, "neighbours": {"Sc": "4 Mg at 2.98 Å, 4 Au at 2.98 Å and 6 Sc (4 at 3.37 and 2 at 3.58 Å)", "Mg": "8 Sc at 2.98 Å and 4 Au at 3.37 Å", "Au": "8 Sc at 2.98 Å and 4 Mg at 3.37 Å"}, "shortest_distances_of_other_pairs_Å": {"Mg–Mg": 3.58, "Au–Au": 3.58}, "lowest_mixture_of_other_formulas": [{"formula": "Sc2Au", "space_group": "Pnma", "share_of_atoms": 0.75, "formation_energy_eV_per_atom": -0.715, "structure_is_from": "the Materials Project"}, {"formula": "Mg", "share_of_atoms": 0.25}], "energy_above_that_mixture_meV_per_atom": 66}, "structure": {"cell": {"a": 4.765, "c": 3.584}, "sites": [["Sc", "2e", 0, 0.5, 0.5], ["Mg", "1a", 0, 0, 0], ["Au", "1c", 0.5, 0.5, 0]], "relaxed_in": "r²SCAN", "before_relaxation": {"source": "a calculated one from the Alexandria database", "space_group": "P4/mmm", "cell": {"a": 4.784, "c": 3.599}, "sites": [["Sc", "2e", 0, 0.5, 0.5], ["Mg", "1a", 0, 0, 0], ["Au", "1c", 0.5, 0.5, 0]]}}, "notes_on_the_results": {"notes": ["Another structure of this formula, one built by analogy with a form of Sc₂AuZn, in space group Fm-3m, lies 36 meV per atom above the crystal.", "No lower state came from starting with parallel spins."]}, "run_times": {"relaxation_and_ground_state": ["The learned potential PET-MAD, first guess at the structure, which DFT may not use (4 atoms): 8 s on 4 vCPUs (AMD EPYC).", "Our DFT code, r²SCAN single point, 4 runs (4 atoms): from 6 s (384 k-points, light settings) to 11 s (384 k-points, spin-polarised, light settings) on 4 vCPUs (Intel Xeon), summing to 35 s.", "Our DFT code, r²SCAN relaxation (4 atoms, 448 k-points, 4 steps): 10 s on 4 vCPUs (Intel Xeon).", "Our DFT code, r²SCAN relaxation (4 atoms, 2,548 k-points, 5 steps): 20 s on 16 vCPUs (Intel Xeon).", "Our DFT code, r²SCAN single point with band energies (4 atoms, 504 k-points, bands at 237 k-points): 9 s on 4 vCPUs (Intel Xeon).", "Our DFT code, r²SCAN single point with density of states (4 atoms, 1,728 k-points): 21 s on 4 vCPUs (Intel Xeon).", "Our DFT code, r²SCAN+SOC single point with density of states (4 atoms, 1,728 k-points): 8 s on 16 vCPUs (AMD EPYC).", "Together these used 13 vCPU-minutes."]}}